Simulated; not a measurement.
{"formula": "UAuSb2", "space_group": "P4/nmm", "property": "Mössbauer parameters", "of": {"nucleus": "121Sb"}, "method": {"name": "r²SCAN", "program": "dft", "known_error": "In our tests its isomer shifts missed 16 measured ones by 0.5 mm/s on average, and its quadrupole couplings missed 83 measured ones of various elements, three of them Sb's, by 10% in the median."}, "notes": ["The parameters are for atoms at rest. Velocities are for the γ ray of 37.13 keV. The coupling is eQVzz, for the ground level's tabulated quadrupole moment Q of −543 mb (Stone, IAEA, INDC(NDS)-0833, 2021). A site's number counts its element's sites in the structure's order.", "The hyperfine field rests on the calculated magnetic order, leaves out its orbital and dipolar parts, and isn't given as a value. At Sb in Pd₂MnSb it was 15% too large (Phys. Rev. C 13, OSTI 7362589).", "The isomer shift is against InSb, from the density at the nucleus by a straight line that is fitted to the measured shifts of 16 sites. In our tests that line put InSb itself at +0.47 mm/s, and not at zero. How well it ranks similar crystals hasn't been tested.", "Spin–orbit coupling is left out, which can move the gradients at and beside U, Au and Sb. In our tests it moved some heavy elements' by next to nothing, and Bi's in Bi₂Se₃ by over half.", "The gradients are those of the magnetic state, whose order, uneven filling of the orbitals or slight distortion can give a site a gradient or an asymmetry that the structure's symmetry forbids.", "The remaining notes are on the crystal's structure and ground state.", "A partly filled 5f shell has several states in r²SCAN, and a calculation can end in one that is up to 0.1 eV per atom above the lowest, with another gap and another ranking of the magnetic orders. In our tests, r²SCAN's volumes for metals with moments on uranium ran from 4% too small to 7% too large.", "DFT can miss strong correlation in the 5f bands of uranium, so the real states at the Fermi level may be quite different.", "r²SCAN can give a metal moments that are too large, or that the real one lacks, and can choose the wrong order."], "caution": "The crystal's structure or ground state is in some doubt; see the notes after the results.", "structure": {"origin_choice": 2, "cell": {"a": 4.416, "c": 10.145}, "sites": [["U", "2c", 0.25, 0.25, 0.2567], ["Au", "2a", 0.75, 0.25, 0], ["Sb", "2b", 0.75, 0.25, 0.5], ["Sb", "2c", 0.25, 0.25, 0.8172]], "relaxed_in": "r²SCAN", "starting_structure": "a calculated one from the Materials Project"}, "values": {"sites": {"Sb1": {"isomer_shift_mm_per_s": -0.91, "quadrupole_coupling_mm_per_s": 15.11, "Vzz_1e21_V_per_m2": -34.5, "asymmetry": 0.06, "Vzz_axis": "along c", "contact_hyperfine_field_T": null}, "Sb2": {"isomer_shift_mm_per_s": 0.35, "quadrupole_coupling_mm_per_s": -9.61, "Vzz_1e21_V_per_m2": 21.9, "asymmetry": 0.14, "Vzz_axis": "at 55° to its shortest bond (to Au)", "contact_hyperfine_field_T": null}}, "mean_isomer_shift_mm_per_s": -0.28}, "ground_state": {"method": "r²SCAN", "program": "dft", "energy_above_hull_meV_per_atom": 0, "magnetic_order": "ferromagnetic", "kind_of_order_is_decided_in_this_method": false}, "notes_on_the_results": {"notes": ["At Sb1 the calculation gives a contact hyperfine field of −17.6 T, counted as positive along the crystal's net spin moment.", "At Sb2 the calculation gives a contact hyperfine field of −21.8 T, counted as positive along the crystal's net spin moment.", "By Löwdin's projections, Sb1's valence shell holds 1.61 s and 3.30 p electrons, of which the p orbital along the axis of Vzz holds 1.30 electrons, and the two across it 1.00 each on average; Sb2's valence shell holds 1.55 s and 3.58 p electrons, of which the p orbital along the axis of Vzz holds 1.12 electrons, and the two across it 1.23 each on average. These counts move charge from anions to cations, so they compare only between sites with like neighbours, and to about 0.03 electron. In our tests such counts followed large changes of a gradient, but not always those of about 10%. In a few test crystals an s electron was worth about −19 mm/s of shift, and a p electron +1.", "The remaining notes are on the crystal's structure and ground state.", "One compound that might be among its lowest competing phases, UAu₆ (structure by analogy, space group C2/c, with 14 atoms in its primitive cell), went uncalculated, so the energy above the hull may be too low.", "The ground state's moments on uranium are the spins alone, without the orbital moments that spin–orbit coupling brings. The real moments on uranium, and their order, may be quite different, and in many such metals they vanish.", "The magnetic order is undecided, since an order that lay near or below parallel spins in rougher runs has no final run on this structure.", "A distortion to a lower symmetry strains the crystal by up to 1.3% and shifts atoms by up to 0.07 Å, which is averaged out in the structure that is given.", "Spin–orbit coupling takes the ground state's density of states at the Fermi level from 0.34 to 0.50 per eV per atom."]}, "run_times": {"this_property": ["r²SCAN single point with electric field gradients, 2 runs (16 atoms, spin-polarised): 4.7 min (240 k-points) and 8.1 min (480 k-points) on 16 vCPUs (AMD EPYC).", "r²SCAN single point (16 atoms, 216 k-points, spin-polarised): 5.1 min on 16 vCPUs (AMD EPYC).", "Together these used 4.8 vCPU-hours."]}}